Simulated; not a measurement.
{"formula": "ScPt3Zn2", "space_group": "P4/mmm", "property": "optical response and colour of a metal", "method": {"name": "r²SCAN", "program": "dft", "known_error": "In our tests on 21 metals, its reflectance near 633 nm missed the measured one by 4 percentage points in the median, but by 19 to 28 in copper, TiN and AuAl₂, and in an earlier test by 38 in VN."}, "notes": ["The spectrum is that of independent particles, without local fields or spin–orbit coupling. The free electrons' damping isn't calculated, but taken as 0.1 eV. The transitions between bands are smeared by 0.1 eV, and their lifetimes, which would smooth peaks and dips, are left out.", "A reflectance is a flat surface's at normal incidence, and the colour is that of its mirror reflection in daylight. They and ε are means over polarisations. The film is free-standing and has that mean ε, and the sunlight is AM1.5G. The sphere is far smaller than the wavelength, and a value for a range is a mean over photon energy.", "The lowest plasmon is taken as the first energy at which ε₁ rises through zero with an ε₂ under 2, or under 5 if that zero is sharp."], "structure": {"cell": {"a": 2.955, "c": 10.396}, "sites": [["Sc", "1a", 0, 0, 0], ["Pt", "1d", 0.5, 0.5, 0.5], ["Pt", "2h", 0.5, 0.5, 0.1831], ["Zn", "2g", 0, 0, 0.3433]], "relaxed_in": "r²SCAN", "starting_structure": "a calculated one from the Alexandria database"}, "values": {"unscreened_plasma_energy_of_free_electrons_eV": 4.68, "least_unscreened_plasma_energy_over_polarisations_eV": 4.55, "polarisation_of_plasmon_and_onset": "none, as they are those of the mean ε", "lowest_plasmon_eV": null, "interband_onset_eV": null, "reflectance_percent": {"450 nm": 51, "550 nm": 60, "633 nm": 62, "650 nm": 63}, "permittivity_at_633_nm": {"ε1": -8.3, "ε2": 23}, "interband_ε2": {"0.5 eV": 39, "0.75 eV": 35, "1 eV": 32, "1.25 eV": 41, "1.5 eV": 34, "2 eV": 22, "3 eV": 10, "5 eV": 9.4}, "plasmonic_quality_−ε1/ε2_at_633_nm": 0.36, "colour_CIELAB": {"L*": 82, "a*": 0, "b*": 8, "C*": 8}, "sunlight_absorbed_by_an_opaque_piece_percent": 39, "daylight_through_a_10_nm_film_percent": 24, "width_of_hyperbolic_range_eV": 0.0, "absorption_of_a_small_sphere_in_water_um2_per_um3": {"400 to 700 nm": 18, "700 to 1350 nm": 4.2}, "mean_interband_ε2_from_800_to_2500_nm": 36}, "ground_state": {"method": "r²SCAN", "program": "dft", "energy_above_hull_meV_per_atom": 69, "magnetic_order": "none"}, "notes_on_the_results": {"notes": ["The free electrons' plasma energy is 4.68 eV (4.5 across c and 4.9 along c). The mean ε₁ first rises through zero at 0.96 eV, but with an ε₂ of 35 that is too damped to count as a plasmon. The mean ε has no plasmon up to 24 eV.", "Up to 8 eV, the mean ε₂ of the transitions between bands has a local peak of 42 at 1.3 eV. It is already over 1 at 0.3 eV, the lowest energy that is looked at, so no onset is given.", "At 633 nm, by axis, ε is −4.5 + 19i across c and −16 + 31i along c. Depending on the polarisation, it reflects 58% across c and 71% along c, a contrast of 13 points.", "The absorption of a small sphere of it in water has no strong, clear peak between 0.5 and 5 eV, but rises to 49 μm² per μm³ by 5 eV. The sphere's plasmon needs ε₁ near −3.5 and a small ε₂.", "From 3.82 eV to 4.90 eV, ε₁ is negative for one polarisation and positive for another, and that is the widest of several such stretches. But to count as hyperbolic it has to be larger in size than ε₂ in both, and no such range is 0.05 eV wide. Within that stretch it comes nearest at 4.64 eV, where ε is −1.1 + 8.8i across c and 4.4 + 8.7i along c."]}, "run_times": {"this_property": ["r²SCAN single point with independent-particle optics (6 atoms, 726 k-points, 363-point k-mesh for the optics, 95 bands, k·p interpolation between the k-points): 85 s on 4 vCPUs (Intel Xeon)."]}}